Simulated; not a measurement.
{"fragment": "H", "formula": "H", "covered_by": "C2H5*, 6 in the cell, or 4.1 a nm²", "face": "θ-CuAl₂(001)", "about": "Part of a network of reactions for the thermal atomic layer deposition of CuAl2 on itself. The slab was cut from the crystal at rev-vdW-DF2's lattice (a = 6.044, c = 4.870 Å), and is 7.1 Å thick, with its lowest 55% of atoms held and Al outermost. In rev-vdW-DF2 it had the lowest surface energy of 29 endings of 9 low-index faces that aren't polar, each in its smallest cell, at chemical potentials midway between those of the film's equilibria with its two neighbouring solids. In rev-vdW-DF2's tests of this slab with Cl, CO and an adatom, a finer k-mesh than the energies' moved an energy of adsorption by up to 0.07 eV (5.8%), a wider cell (where the site was the same) by 0.02 eV (1.8%), and more held layers by 0.10 eV (8.0%), where the percentages are of those energies' mean size. The film is taken to be this form of the crystal, though it may grow in another, or be amorphous.", "method": "Plane-wave PAW DFT in our DFT code. rev-vdW-DF2 made the structures and vibrations, from starts that learned potentials proposed, and r²SCAN+rVV10, optB88-vdW and RPBE are single points on those structures. optB88-vdW is close kin to rev-vdW-DF2, so their agreement shows little. RPBE has no dispersion, so it binds large fragments too weakly, to the slab and to each other. A star marks what is adsorbed. Energies are electronic, with no zero-point energy unless they say so. PET-MAD ran with D3 dispersion. The slab is Al64Cu24, with its lowest 48 atoms held, in a cell of 1.46 nm² by 25 Å, with a dipole correction. Its k-mesh is 3×3 for structures and 3×3 for energies, which are extrapolated from a Gaussian smearing of 0.2 eV. Each energy had a search for lower electronic states. rev-vdW-DF2's also tested for a magnet, and the other methods have spin only where it found one. In a bond or a structure the slab's atoms are marked (s) and the layer's (l), and z is from the slab's highest atom under the layer alone. Atoms count as bonded within 1.22 times the sum of their covalent radii plus 0.1 Å, and hollows of different stacking aren't told apart. Wavenumbers are with the slab held still, so by the reduced mass the stretch of a bond to one of its atoms is too low, by up to about half where that atom is much the lighter. The layer is held still too, so the stretch of a heavy atom's bond to one of its light atoms can be several times too low. The layer's copies are spectators, and whatever the equation names is added to them. Every structure has that same count, which stay whole on the slab but are arranged anew, and its energy is taken against the layer alone, as its own search arranged it, which needn't be the lowest way. What is added can squeeze the spectators into the rest of a small cell, which can cost more than on a wide face at this coverage. Only a metal atom that is added, bare or in a complex, may bond to spectators, and not if one of its ligands is their like. Any other bond to one counts as another species, and so as another step. Whether such a layer would form, or last at a process's temperature, isn't tested here.", "the_layer_alone_in_rev-vdW-DF2": {"copies_by_their_bonds": {"C to 1 Al": 6}, "it_rebuilds_the_face": "It moves atoms of the slab by up to about 0.9 Å."}, "known_errors": ["Against 9 binding energies of H, O and small molecules on Ru, Rh and Ir, derived from measurements, the mean absolute error was 0.33 eV (29% of the mean size) in rev-vdW-DF2, 0.49 (43%) in r²SCAN+rVV10, 0.33 (29%) in optB88-vdW and 0.29 (25%) in RPBE. In rev-vdW-DF2, all of them were too strong. RPBE's error is mostly that of NH₃ and two alkanes, which it binds too weakly or not at all. In rev-vdW-DF2, 7 differences between them of over 0.2 eV (0.61 on average) were 25% off, and 100% had the right sign. So rev-vdW-DF2 missed our pass mark (0.2 eV and 25%, with differences under 50% off and 85% right in sign). Trends between faces are barely tested. No measured case had a halogen, a precursor or a large ligand, or was on Mo or a compound.", "That check is of clean faces. Among spectators only two values were checked, water's binding among O on Ru and CO's barrier to burning among O on Rh (with 0.44 of a layer, against the measured 0.5), and the mean absolute error was 0.18 eV (20% of the mean size) in rev-vdW-DF2, 0.33 (37%) in r²SCAN+rVV10, 0.18 (21%) in optB88-vdW and 0.27 (30%) in RPBE. These are too few for a pass.", "A lower arrangement may exist. A fragment that is no step's reactant has seldom had such a start.", "Of 161 random states and tops on covered faces, a search twice as long from another seed found one lower by over 0.1 eV for 29 (18%), by 1.12 eV at most, and only a higher one for 25. It found one for 1 of the 2 that had none.", "In 14 random cases with no spin in the narrower cells, VASP's r²SCAN+rVV10 gave the saddles' heights over their two ends within 0.008 eV of this program's on average (1.0% of their mean size), and 0.04 eV at worst."], "search": "The learned potential PET-MAD relaxed 56 starts, and then 32 changes to the lowest. Another learned potential relaxed the lowest again. DFT relaxed 5 of the proposed structures.", "reaction": "0.5 H2(g) → H*", "its_energy_eV": {"covered": {"rev-vdW-DF2": -0.16, "r²SCAN+rVV10": -0.31, "optB88-vdW": -0.18, "RPBE": 0.0, "range": "0.31 eV, 191% of their mean size (0.15 eV without RPBE)", "signs": "too near zero to tell"}, "clean": {"rev-vdW-DF2": -0.09, "r²SCAN+rVV10": -0.07, "optB88-vdW": -0.14, "RPBE": -0.03}}, "rise_from_the_clean_face_eV": {"rev-vdW-DF2": -0.07, "r²SCAN+rVV10": -0.23, "optB88-vdW": -0.04, "RPBE": 0.03, "range": "0.26 eV, of values near zero (0.19 eV without RPBE)", "signs": "too near zero to tell"}, "in_rev-vdW-DF2": {"bonded": "H to 2 Al", "bonded_on_the_clean_face": "H to 1 Al", "bonds_to_the_slab_Å": {"H1–Al(s)": [1.65, 1.88]}, "bader_charge_e": -0.8, "work_function_eV": {"the_layer_alone": 4.16, "with_it": 4.15}, "wavenumbers_cm-1": "482 689 1674", "to_the_nearest_spectators_Å": ["H1–C(l) 2.52", "H1–H(l) 3.07", "H1–H(l) 3.46"], "structure_Å": "H1 0.00 0.00 0.41; Al(s) 0.89 -0.85 -0.68; Al(s) -1.26 1.34 0.02; C(l) -1.16 1.56 2.02; H(l) 2.03 -1.42 2.23; H(l) -0.42 -2.86 2.32"}, "notes_on_the_results": {"doubts": ["H*, with the layer, moves an atom of the slab by about 0.91 Å, so it doesn't simply lie on the face as that was cut."]}, "run_times": ["a search for a fragment's layers with the learned potential PET-MAD (200 atoms): 8,650 s on 16 vCPUs (AMD EPYC).", "anneals by molecular dynamics, and relaxations with a learned potential, and not DFT (130 atoms): 82 s on one shared H100.", "relaxations with a learned potential, and not DFT, 2 runs (130 to 131 atoms): 2 s each on one shared H100.", "rev-vdW-DF2 relaxation of a slab in our DFT code, 10 runs (130 to 131 atoms): 135 to 1,012 s each on 16 vCPUs (AMD EPYC, Intel Xeon).", "rev-vdW-DF2 single point on a slab in our DFT code, with a search for lower electronic states, 3 runs (130 to 131 atoms): 50 to 278 s each on 16 vCPUs (AMD EPYC).", "a search for a fragment's poses with the learned potential PET-MAD (89 atoms): 40 s on 16 vCPUs (AMD EPYC).", "a search for a fragment's poses among spectators with the learned potential PET-MAD (131 atoms): 332 s on 16 vCPUs (AMD EPYC).", "r²SCAN+rVV10 single point on a slab in our DFT code, with a search for lower electronic states, 2 runs (130 to 131 atoms): 191 to 198 s each on 16 vCPUs (AMD EPYC).", "optB88-vdW single point on a slab in our DFT code, with a search for lower electronic states, 2 runs (130 to 131 atoms): 56 to 99 s each on 16 vCPUs (AMD EPYC, Intel Xeon).", "RPBE single point on a slab in our DFT code, with a search for lower electronic states, 2 runs (130 to 131 atoms): 40 to 75 s each on 16 vCPUs (AMD EPYC, Intel Xeon).", "rev-vdW-DF2 force constants of an adsorbate by finite differences in our DFT code (131 atoms): 278 s on 16 vCPUs (Intel Xeon)."]}